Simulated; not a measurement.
{"property": "core-level binding energies and their shifts (XPS)", "surface": "Si(100)-(2×1), with one Cl on each dimer atom", "species": "HfI4 (hafnium tetraiodide), after a reaction on the surface. It is split into ClHfI3 (with Cl from the slab, with no bond to the surface) and I (bonded to the surface's Si). Within the adsorbate 1 Hf–I bond opened. Within the slab 1 Si–Cl bond opened.", "structure_from": "r²SCAN+rVV10 in our DFT code relaxed it, after a search with a learned potential. That search was for the whole adsorbate and met this product on the way, so other products may lie lower, and the barrier to it wasn't calculated. In that functional it lies at -0.61 eV from the clean slab and the free adsorbate.", "series": ["Core levels of the products of the adsorption of compounds of Hf on Si(100)-(2×1), with one Cl on each dimer atom, changing the ligands", "Core levels of the products of the adsorption of the compounds MI4 on Si(100)-(2×1), with one Cl on each dimer atom, changing the central atom M", "Core levels of the products of the adsorption of HfI4 on Si(100), changing how the surface is ended"], "slab": "The slab was cut from the bulk crystal, with 7 atomic layers and an H-capped back. The lowest 2 layers and their H are held. Here its cell has 56 Si, 16 H, 8 Cl, Hf and 4 I in all, on 1.18 nm², which makes 0.85 of the added species per nm².", "definition": "A binding energy is the energy that takes one electron out of that atom's core shell, with the other electrons relaxed and the nuclei held, as in the main line of an X-ray photoelectron spectrum (XPS). It counts from the clean face's vacuum level, with the substrate's own lines held where they are on the clean face, as spectra are aligned in practice. A measured spectrum counts from the sample's Fermi level, and so lies several eV lower, so it's the distances between the lines here, the substrate's included, that compare with one. A shift is this line less the other, so that a positive one is a higher binding energy. Its initial-state part is the change in the depth of the shell's Kohn–Sham level without a hole, and its final-state part is the rest, which is negative where the hole is better screened. Satellites, multiplets and vibrations are left out.", "method": "Plane-wave PAW DFT in VASP 6.6.1, in r²SCAN, HSE06 and PBEsol, all on that one structure, with a cutoff of 450 eV, real-space projectors, Gaussian smearing of 0.05 eV, a shifted 2×2 mesh, and the Coulomb kernel cut off across the vacuum. The PAW files are Si_GW, H, Cl_GW, Hf_sv_GW and I. Each energy is the difference of two self-consistent total energies, with and without the hole (ΔSCF). The hole is spherical and has no spin, and the rest of the core is frozen. The runs have no spin. The electron leaves the slab. Our own classical correction turns the thin slab, with a hole in every cell, into a thick solid with one hole. It treats the hole as a charge in a layered dielectric (after Komsa and Pasquarello, Phys. Rev. Lett. 110, 095505, 2013), whose permittivity is the slab's own answer to a field in r²SCAN. With a hole the bands' fillings are held, with few or no empty bands, so VASP's warnings of too few bands and of their order are expected. The energy is minimised until a step gains under 3 meV, or for at most 16 steps (twice, if those still gain over 30), in PBEsol from the ground state's orbitals, and then in each other functional from the last one's. That aims at the state which grows out of the ground state, though where the hole pulls an empty level down, electrons can drift into it. HSE06 took one point of that mesh, plus r²SCAN's change from there to the whole mesh. Charges are Bader's, from critic2, and count the hole's own. They're only a rough guide to a shift, since a hole makes its atom's basin swell, and the border between two atoms of one element moves easily. So a species' gain of Bader electrons overstates what the hole draws from the slab, most of all where its atom is bonded to the surface. A bond here is a distance within about 0.4 Å of the sum of two covalent radii.", "scale": "The calculation gives only differences, so each functional is made to match one measured line of each element, which no shift depends on: Hf 4f7/2 at 14.2 eV from the Fermi level in hafnium (as given by the X-Ray Data Booklet), with HSE06 made to match r²SCAN on HfCl4 gas instead; I 3d5/2 at 627.56 eV in HI gas (as given by Beach, 1985); Si 2p3/2 at 107.1 eV in SiH4 gas (our estimate from the 107.3 eV that Ozaki et al., 2016 give for Si 2p, which we take for the doublet's centre); Cl 2p3/2 at 207.39 eV in HCl gas (as given by Beach, 1985). ", "known_errors": "Our lab check was on bare and ended faces of Si, Ge, diamond and SiC, small organic molecules on Si and Ge, and bare III–V faces. r²SCAN missed 31 measured shifts between two lines of one element in one sample by 0.12 eV on average, or 25% of their mean size (HSE06 by 0.12 eV and PBEsol by 0.14 eV), and by 0.6 at most, and had the right sign in 24 of the 25 of 0.2 eV or more. It missed 6 distances between lines of unlike elements by 0.17 eV on average, or 0.06% (HSE06 by 0.16 eV and PBEsol by 0.24 eV), and by 0.3 at most. In a change of those from one species or surface to another it missed by 0.23 eV, or 25% of the changes' mean size. That met our own marks. It had no case like this one, with such a species on this sort of substrate, so these values' errors may be larger. A transition metal's own line in a compound is less sure: r²SCAN missed 6 measured shifts of Ti, Cr, Fe and Co between gases by 0.45 eV on average, or 18% (HSE06 by 0.30 eV). The scale of Hf is set in a metallic crystal, and carries over to other materials less well. On such scales r²SCAN's binding energies of gases were off from measurements by -0.1 to +0.1 eV for Sn, -1.2 to -0.3 eV for Ti, -1.1 to -0.3 eV for Cr, +0.3 to +0.4 eV for Fe and +0.2 to +0.9 eV for Co (at most 0.3%), and no other element was tested. A distance between such a line and another element's has that error too, and shifts between like compounds should be surer. On the molecules by which we chose the PAW files, r²SCAN's shifts differed on average from those of all-electron PySCF, whose whole core relaxes, by 0.04 eV for Hf (2%; 3 molecules; 0.25 eV in the final-state part alone), 0.05 eV for I (1%; 3 molecules; 0.32 eV in the final-state part alone), 0.18 eV for Si (7%; 6 molecules; 0.11 eV in the final-state part alone) and 0.09 eV for Cl (3%; 7 molecules; 0.03 eV in the final-state part alone). In tests on a few insulators and semiconductors, a line moved by 0.03 eV on average and 0.16 at most with the holes twice as far apart, at the same coverage (21 holes, in PBEsol); by 0.03 eV on average and 0.10 at most with a thicker slab (9 holes, in PBEsol); by 0.01 eV on average and 0.08 at most with a finer k-mesh (15 holes, in PBEsol); by 0.03 eV on average and 0.13 at most with a cutoff of 600 eV and exact projectors (9 holes, in r²SCAN). No shift of a surface species from a free molecule was checked against measurements, and such a one also has the error of the face's vacuum level. The lines are for this coverage, and include the field of the species in the other cells. In three PBEsol tests outside metals, a quarter of the coverage moved a line by 0.14 to 0.37 eV, or 14 to 27% of the species' change to the vacuum level. A line also depends on its structure: bonds 0.02 Å shorter moved one molecule's Hf 4f by 0.22 eV.", "substrate": {"about": "Its own lines are of a hole on one atom near the clean slab's middle, which is only 6 Å under its outermost atoms, moved by their initial-state shifts to the mean of that element's atoms there.", "binding_energy_eV": {"Si 2p3/2": {"r²SCAN": 104.93, "HSE06": 105.07, "PBEsol": 105.01}}, "standard_deviation_of_those_atoms'_levels_in_r²SCAN_eV": {"Si": 0.14}, "electronic_permittivity_in_the_slab's_middle_in_r²SCAN": 11.4, "change_of_the_vacuum_level_from_the_clean_face's_in_r²SCAN_eV": -0.06}, "lines": [{"line": "Hf 4f7/2", "atom": "Hf1", "which_is": "Hf in HfI3, bonded to 3 I, and to Cl of the surface", "atoms_like_it_with_itself": 1, "bond_lengths_ang": {"I": [2.66, 2.66, 2.66], "surface Cl": [2.3]}, "height_over_the_clean_face's_outermost_heavy_atom_ang": 4.0, "binding_energy_eV": {"r²SCAN": 22.55, "HSE06": 22.6, "PBEsol": 22.17}, "shifts": [{"from": "free HfI4's Hf bonded to 4 I", "eV": {"r²SCAN": -0.74, "HSE06": -0.74, "PBEsol": -0.78}, "initial-state_part_in_r²SCAN_eV": 0.06, "final-state_part_in_r²SCAN_eV": -0.8}], "in_r²SCAN": {"bader_charge_without_and_with_the_hole_e": [2.03, 1.81], "species'_gain_of_bader_electrons_with_the_hole": 0.29, "correction_for_the_hole's_images_already_included_eV": 3.76}}, {"line": "I 3d5/2", "atom": "I2", "which_is": "I, bonded to Si of the surface", "atoms_like_it_with_itself": 1, "bond_lengths_ang": {"surface Si": [2.45]}, "height_over_the_clean_face's_outermost_heavy_atom_ang": 0.4, "binding_energy_eV": {"r²SCAN": 625.02, "HSE06": 625.05, "PBEsol": 624.96}, "shifts": [{"from": "free HfI4's I bonded to Hf", "eV": {"r²SCAN": -1.28, "HSE06": -1.29, "PBEsol": -1.36}, "initial-state_part_in_r²SCAN_eV": 0.27, "final-state_part_in_r²SCAN_eV": -1.55}], "in_r²SCAN": {"bader_charge_without_and_with_the_hole_e": [-0.47, 0.1], "species'_gain_of_bader_electrons_with_the_hole": 0.36, "correction_for_the_hole's_images_already_included_eV": 3.06}}, {"line": "I 3d5/2", "atom": "I3", "which_is": "I in HfI3, bonded to Hf", "atoms_like_it_with_itself": 3, "bond_lengths_ang": {"Hf": [2.66]}, "height_over_the_clean_face's_outermost_heavy_atom_ang": 3.3, "binding_energy_eV": {"r²SCAN": 625.4, "HSE06": 625.44, "PBEsol": 625.39}, "shifts": [{"from": "free HfI4's I bonded to Hf", "eV": {"r²SCAN": -0.9, "HSE06": -0.9, "PBEsol": -0.93}, "initial-state_part_in_r²SCAN_eV": 0.05, "final-state_part_in_r²SCAN_eV": -0.95}], "in_r²SCAN": {"bader_charge_without_and_with_the_hole_e": [-0.47, 0.16], "species'_gain_of_bader_electrons_with_the_hole": 0.17, "correction_for_the_hole's_images_already_included_eV": 3.7}}, {"line": "Si 2p3/2", "atom": "Si4", "which_is": "surface Si bonded to 3 Si, and to I of the species", "atoms_like_it_with_itself": 1, "bond_lengths_ang": {"Si": [2.36, 2.36, 2.42], "species I": [2.45]}, "height_over_the_clean_face's_outermost_heavy_atom_ang": -1.9, "binding_energy_eV": {"r²SCAN": 105.56, "HSE06": 105.71, "PBEsol": 105.57}, "shifts": [{"from": "the substrate's own line", "eV": {"r²SCAN": 0.63, "HSE06": 0.64, "PBEsol": 0.56}, "initial-state_part_in_r²SCAN_eV": 0.52, "final-state_part_in_r²SCAN_eV": 0.11}], "in_r²SCAN": {"bader_charge_without_and_with_the_hole_e": [0.46, -0.94], "correction_for_the_hole's_images_already_included_eV": 2.92}}, {"line": "Cl 2p3/2", "atom": "Cl5", "which_is": "surface Cl bonded to Hf of the species", "atoms_like_it_with_itself": 1, "bond_lengths_ang": {"species Hf": [2.3]}, "height_over_the_clean_face's_outermost_heavy_atom_ang": 3.2, "binding_energy_eV": {"r²SCAN": 204.78, "HSE06": 204.81, "PBEsol": 204.75}, "in_r²SCAN": {"bader_charge_without_and_with_the_hole_e": [-0.58, 0.09], "correction_for_the_hole's_images_already_included_eV": 3.69}}], "agreement_of_the_functionals": {"shifts_whose_sign_they_agree_on": 4, "shifts_whose_sign_they_disagree_on": 0, "their_mean_span": "0.06 eV, or 6% of the shifts' mean size"}, "clean_face's_top_atoms'_binding_energies_in_r²SCAN_eV": ["Cl bonded to Si, 0.0 Å deep: 204.56", "Si bonded to Cl and 3 Si, 1.9 Å deep: 105.80", "Si bonded to 4 Si, 3.2 Å deep: 104.85"], "structure": {"about": "In Å, with z along the outward normal. The atoms with lines are numbered, and the rest of the species and the slab's nearest atoms follow.", "cell_ang": [[10.872, 0.0, 0.0], [0.0, 10.872, 0.0], [0.0, 0.0, 28.0]], "atoms": ["Hf1 0.00 0.00 0.00", "I2 -1.84 -3.18 -3.64", "I3 -2.56 -0.05 -0.71", "Si4 -2.42 -2.62 -5.95", "Cl5 1.07 -1.85 -0.85", "I 0.18 -0.06 2.66", "I 1.14 2.23 -0.92", "Si -3.33 -4.43 -7.16", "Si -0.61 -1.71 -7.17", "Si -4.13 -0.91 -5.97", "Si -4.62 -3.14 -8.65", "Si -1.90 -0.41 -8.65", "Cl 0.87 -0.37 -4.05"]}, "run_times": ["the ground state of a slab in VASP, in PBEsol and then r²SCAN, with its answer to a field (85 atoms): 685 s on 16 vCPUs (AMD EPYC).", "the ground state of a slab in VASP, in PBEsol and then r²SCAN and then HSE06 (85 atoms): 842 s on 16 vCPUs (AMD EPYC).", "a core hole of a slab in VASP, in PBEsol and then r²SCAN, 5 runs (85 atoms): 336 to 520 s each on 16 vCPUs (AMD EPYC, Intel Xeon).", "a core hole of a slab in VASP, in PBEsol and then r²SCAN and then HSE06, 5 runs (85 atoms): 541 to 1,067 s each on 16 vCPUs (AMD EPYC, Intel Xeon)."]}